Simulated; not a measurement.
{"formula": "C4H8N2O3", "space_group": "P2_1/c", "property": "refractive index and optical absorption", "method": {"name": "r²SCAN+rVV10 by independent particles, moved to HSE06's gap, without excitons, local fields, phonons or spin–orbit coupling", "program": "dft", "known_error": "In our tests on three crystals of molecules or rare-gas atoms the refractive index was 6 to 9% too high, partly because their relaxed cells are denser than the measured ones."}, "notes": ["Local fields, which are strong in a molecule or a molecular ion, would lower the index most along its bonds, and can halve the birefringence, though they hardly changed a carbonate's.", "The onsets rest on HSE06's gap, which is too narrow in such crystals, and leave out excitons, which lower a real edge and so take back much of that error, or reverse it. In our two tests, that gap lay 0.3 and 0.4 eV above the measured edge of absorption.", "Coordinates of k are in the reciprocal axes of the conventional cell.", "The remaining notes are on the crystal's structure and ground state.", "In a crystal of molecules, the gap in r²SCAN+rVV10 was typically 35 to 45% narrower than by G₀W₀ in our tests."], "caution": "The crystal's structure or ground state is in some doubt; see the notes after the results.", "structure": {"cell": {"a": 7.758, "b": 9.462, "c": 7.675, "beta": 104.43}, "sites": [["C", "4e", 0.0144, 0.1692, 0.2617], ["C", "4e", 0.1561, 0.092, 0.4003], ["C", "4e", 0.2639, 0.6576, 0.4652], ["C", "4e", 0.3621, 0.5556, 0.609], ["H", "4e", 0.1101, 0.016, 0.8351], ["H", "4e", 0.1188, 0.097, 0.5284], ["H", "4e", 0.1697, 0.5179, 0.8639], ["H", "4e", 0.2146, 0.7455, 0.5313], ["H", "4e", 0.3124, 0.227, 0.9417], ["H", "4e", 0.3721, 0.1493, 0.3073], ["H", "4e", 0.3596, 0.7012, 0.3958], ["H", "4e", 0.4173, 0.1293, 0.5376], ["O", "4e", 0.0203, 0.2002, 0.7502], ["O", "4e", 0.3277, 0.0743, 0.0885], ["O", "4e", 0.4715, 0.6105, 0.7397], ["N", "4e", 0.1172, 0.5916, 0.337], ["N", "4e", 0.3276, 0.1659, 0.4228]], "relaxed_in": "r²SCAN+rVV10", "starting_structure": "a measured one from the Crystallography Open Database"}, "values": {"refractive_index_at_long_wavelengths": 1.62, "electronic_permittivity": 2.62, "refractive_index_at_589_nm": 1.63, "refractive_index_at_589_nm_by_polarisation": {"at 37° from c": 1.51, "at 52° from a": 1.68, "along b": 1.71}, "birefringence_at_long_wavelengths": 0.188, "birefringence_at_589_nm": 0.199, "abbe_number": 55, "onset_of_direct_absorption_at_1_per_μm_eV": 6.11, "onset_above_band_gap_eV": 0.07, "onset_of_direct_absorption_at_10_per_μm_eV": 6.41, "direct_absorption_at_589_nm_per_μm": 0, "efficiency_of_an_ideal_solar_cell_0.5_μm_thick_by_direct_absorption_percent": 0.0}, "ground_state": {"method": "r²SCAN+rVV10", "program": "dft", "energy_above_hull_meV_per_atom": 118, "magnetic_order": "none"}, "notes_on_the_results": {"notes": ["Every transition is moved up by 1.22 eV, which makes the least direct gap 6.08 eV, as in HSE06. The band gap in HSE06 is 6.05 eV, and without phonons nothing is absorbed between the two.", "The transition across r²SCAN+rVV10's least direct gap, at a point near k = (0.08, 0, 0.02), is weak: its Kane energy 2|p|²/m is 0.16 eV, as a mean over polarisations. The first transition at that point whose mean Kane energy is 1 eV or more lies 1.10 eV higher.", "Some polarisation reaches 1 per μm at 6.08 eV, and at 6.53 eV all of them do, a spread of 0.45 eV.", "Up to 13 eV, the mean ε₂, smoothed, has peaks of 1.8 at 7.4 eV, 2.1 at 8.1 eV, 1.7 at 10.1 eV and 1.9 at 12.2 eV.", "The remaining notes are on the crystal's structure and ground state.", "Its volume ends 6% smaller than in the measured structure from which it began. The calculation leaves out thermal and zero-point expansion.", "Another structure of this formula, a measured one (COD 2215317) in space group P2_1, made of separate C₄H₈O₃N₂ molecules whose atoms are bonded differently, lies 24 meV per atom below the crystal."]}, "run_times": {"this_property": ["HSE06 single point with band energies (68 atoms, 8 k-points, bands at 2 k-points): 1.7 min on 16 vCPUs (AMD EPYC).", "r²SCAN+rVV10 single point with independent-particle optics, 2 runs (68 atoms, 36 k-points): 24 s (1 k-point for the optics, 103 empty bands) and 5.2 min (146 empty bands) on 16 vCPUs (Intel Xeon).", "Together these used 2.0 vCPU-hours."]}}